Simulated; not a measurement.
{"title": "Selective deposition: Hf(NMe₂)₄ [tetrakis(dimethylamido)hafnium] on a layer of the inhibitor SiMe₃(NMe₂) [(dimethylamino)trimethylsilane] on bare amorphous Al₂O₃", "layer": {"each_molecule_binds_by": "SiMe₃(NMe₂) → SiC₄H₁₂N* + CH₃*", "molecules_in_the_full_cell": 1, "molecules_per_nm2": 0.9, "note": "The layer is taken as given here, whether or not it would form and last at a process's temperature."}, "notation": "A star marks what is bound to the surface, and an inhibitor's group is written as its formula in square brackets.", "series": [{"series": "Selective deposition: Hf(NMe₂)₄ [tetrakis(dimethylamido)hafnium] on a layer of SiMe₃(NMe₂) [(dimethylamino)trimethylsilane] on each surface", "what_changes": "the surface"}, {"series": "Selective deposition: each precursor on a layer of SiMe₃(NMe₂) [(dimethylamino)trimethylsilane] on bare amorphous Al₂O₃", "what_changes": "the precursor"}, {"series": "Selective deposition: Hf(NMe₂)₄ [tetrakis(dimethylamido)hafnium] on a layer of each inhibitor on bare amorphous Al₂O₃", "what_changes": "the inhibitor"}], "method": {"slab": "The slab was cut from a glass that the learned potential PET-MAD-S 1.6 quenched from the melt, and that r²SCAN+rVV10 relaxed to zero stress. Its lower part is held, and carries three split water molecules. That potential placed the water, and annealed the slab, and r²SCAN+rVV10 then chose among several forms. Learned potentials proposed the layer's packing. For this record DFT relaxed all but the 52 held atoms of the slab's 121 (Al₃₆SiC₅H₂₁NO₅₇), in a periodic cell of 10.36 by 10.70 Å at 90° (1.11 nm²) that is 30 Å high.", "dft": "Plane-wave PAW DFT, with a cutoff of 540 eV (around which the plane waves fade out), the Γ point alone, Gaussian smearing of 0.01 eV and a dipole correction. Each gas is one molecule in a box, at the same cutoff. Structures were converged on r²SCAN+rVV10's own forces, to 0.05 eV/Å, or at worst 0.1, unless a doubt says otherwise, by our optimiser, in which a learned potential only chooses the next point. Each energy is then a single point with a search for lower electronic states, magnetic ones included. The values in HSE06-D3(BJ), optB88-vdW, rev-vdW-DF2 and ωB97M-V are such single points on r²SCAN+rVV10's structures, and not those methods' own minima or saddles.", "search": "The structures were proposed by the potential PET-MAD (PET-MAD-S 1.6, learned from r²SCAN without spin), with D3(BJ) added. For binding, the whole precursor was dropped on the layer from up to 32 starts, and the lowest were briefly annealed with the layer. A reaction's own start counts as bound too, unless the potential's way in to it has a hump that would hinder it. A lower start behind such a hump is noted, or listed as a reaction if it binds by over 1.8 eV. Each search's energies count from the lowest, in DFT, of a few forms of the layer alone, among them any lower one that it had itself made. These reactions were searched, unless a note says otherwise: up to three sorts with the face itself, at the roomiest places that the layer leaves, and the likeliest of a few sorts of attack on the inhibitor. For each, the precursor was lowered into the layer from up to 32 starts, held with its bonds half made, and annealed. The lowest structures were climbed to saddles, or scanned along those bonds. Where the top was low, the precursor was also drawn back out by stages, to look for a higher point on its way in. DFT then converged the best path's top and its products, but didn't follow the path between them. A saddle has a negative curvature in DFT along the reacting bonds, and may have soft unstable motions besides. Where none was reached, the top is a structure that springs held, without the springs' energy, which can lie above or below the true saddle. Where the way in has a top too, the values are for the one whose free energy at 500 K is estimated to be higher, and each rate takes whichever is higher by its own method and temperature. A second learned potential also annealed some of the best structures, and its structure is used where DFT found that clearly lower. A lower pose or path, or another reaction altogether, may exist.", "states": "All of these are r²SCAN+rVV10's, unless a key names another method. An atom's number is its place in the cell, and a bonded neighbour is any atom within about 1.3 times the sum of the covalent radii, which at a saddle can be a mere contact. Energies count from the surface before the step, with any arriving gas far away. A slab's gap and edges are those of the whole thin slab at its k-points, surface states and underside included, so they aren't the material's own. The dipole is the whole cell's, and is positive where its positive end is on top. The room above a site is the mean distance to the inhibitors' nearest heavy atom from points 1.5, 3 and 4.5 Å above it, each counted up to 6 Å. Positions are those of the precursor and the atoms that hold it, with the vacuum along +z.", "rates": "Rates are by transition-state theory, from each named method's energies on r²SCAN+rVV10's structures, with a value for each temperature. The spread is the range of the methods' logarithms. rev-vdW-DF2 and optB88-vdW are close kin, so their agreement shows little. Gases are ideal, with their translation, rigid rotation, symmetry number and spin. Calculated vibrations are r²SCAN+rVV10's harmonic ones, of the whole molecule and of the surface's light atoms that it engages. A small imaginary one counts as real, and any under 50 cm⁻¹ is raised to that. Estimated vibrations come from a rule of ours, which turns a gas's rigid motions into soft vibrations and is fitted to calculated ones, so their prefactors are only typical ones. On 919 calculated states, most of them outside that fit, it misses the free energy's thermal part by 12% on average (about 13-fold in a rate at 280 °C), and by far more with bulky ligands, so it's shifted to match a like calculated state where there is one. For a bulky precursor that is bonded or reacting on an insulator's layer, that shift instead comes from fits of ours to how tightly its structure is held, made on about 4,000 calculated states. With each face left out in turn, they miss those states' thermal part by 5% on average (about threefold in a rate at 250 °C). They're less sure in the most crowded states, and at a top that is no saddle. Every site is taken to cover 0.2 nm², to match the calculated one, to ignore its neighbours and to trap each molecule that strikes it while it's empty. Desorption follows from that by detailed balance. “At once” marks a constant over kT/h, about 10¹³ s⁻¹, where this theory fails and no spread is given. A reaction's rate is how fast an unreacted site is converted for good, if that were its only reaction. A product can fall back until its by-product leaves, or until a further step uses it up, which is assumed to take a second. Only the time that a site spends unreacted is counted, so a rate can exceed that step's. The rate includes the wait for a molecule, so it can't exceed the collisions, and methods that all reach that limit may still differ on the barrier. Tunnelling, other conformers and a weakly bound molecule's free gliding are left out, so the spread isn't the whole error. These are single steps on an ideal face, and not rates of growth."}, "known_errors": ["This method's transition states missed our check against measurements: r²SCAN+rVV10 put 18 of 19, mostly of small molecules on silicon and metals, lower against the gas than experiments do, and was off by 0.38 eV on average (76% of their mean size, or 3.7 decades in a rate at 250 °C), and rev-vdW-DF2 by 0.30 eV (59%). A second check judged r²SCAN+rVV10's mean errors by pass marks that we fixed beforehand. Its measurements are mostly of small molecules, and its desorptions mostly of weakly bound ones, near 200 K. The 55 free-energy barriers to desorption from metals were 22% off, mostly too high, which passes, but is no better than guessing one value for all (rev-vdW-DF2 was 30% off, mostly too low, and misses). Without Au and Ag r²SCAN+rVV10's error is 32%, which would miss. The 31 on bare oxides and graphite were 18% off, which passes (rev-vdW-DF2 was 29% off, and misses). The 20 prefactors of desorption were 1.5 decades off, mostly too high, which only just passes, but is no better than guessing one value for all. The 16 free-energy barriers to a first reaction on metals were 26% off, mostly too low, which misses (rev-vdW-DF2 was 26% off, mostly too low, and misses). The 14 free-energy barriers to a layer's decomposition on metals were 51% off, mostly too high, which misses, and is no better than guessing one value for all (rev-vdW-DF2 was 50% off, and misses). The worst was four times too high, in a perfect layer that left its fragments no free site, and 3 more layers gave no value. The 10 chances that a precursor reacts at a collision were 4.2 decades off, too high in 8, which misses, and is no better than guessing one value for all (rev-vdW-DF2 was 4.0 decades off, too high in 8, and misses). About half of those references are our estimates from the dose that saturates a face, whereas the calculation is for its best site. The 12 chances that H₂ or CH₄ reacts at a collision with a metal were 1.6 decades off, too high in 12, which passes (rev-vdW-DF2 was 1.0 decades off, too high in 10, and passes). The 43 full layers' densities were 27% off, which misses. On metals the outcome was right for 42 of 43 molecules that react on heating, and 18 of 27 that leave whole, which misses. Another 5 of its slowest cases hadn't ended. No rate was checked for a precursor of Mo, Ru or Hf, on a native oxide, or for any precursor on a layer.", "The layer is one packing in a small periodic cell, on an ideal slab, and a missing molecule repeats in every cell. A real layer has a range of gaps, and boundaries and dirt, and can spread aside to make room. A co-reactant can also change it, as by hydrolysing a silane's remaining ligands. So these numbers don't say whether a real film grows. No barrier in a layer has been checked against a measurement.", "Forty cases on layers were searched again, from another seed and with twice the effort. In r²SCAN+rVV10, 76 bound states moved by 0.06 eV on average (5% of the binding), and three were lower by 0.2 to 0.9 eV. 126 reactions' tops moved by 0.15 eV (13% of their mean distance from the gas's level): 12 were lower by 0.2 to 1.3 eV, and 14 higher by 0.2 to 1.0. So the fastest rate at 250 °C moved over a hundredfold on 17 of 75 faces. Both searches share their potentials and their rules for sites, and can miss the same path.", "Outside the rates, energies are electronic ones, extrapolated to no smearing, with no zero-point, thermal or entropy terms and no spin–orbit coupling. They hold for this slab and coverage, and the slab's size wasn't varied for this case.", "These are calculated steps on ideal slabs, and no forecast of whether or where a film grows, even where the methods agree. A rule that we built on such steps called 22 of 50 published cases of selective deposition rightly (44%), where always saying “no selectivity” gets 25."], "doubts": ["This is one patch of 1.1 nm² of one glass, whose sites differ from each other and from other patches'."], "on_the_full_layer": {"the_layer_alone": {"room_above_the_roomiest_site_Å": 4.4, "gap_eV": {"r²SCAN+rVV10": 4.25, "HSE06-D3(BJ)": 5.04}, "band_edges_from_the_vacuum_eV": {"r²SCAN+rVV10": {"highest_filled": -5.12, "lowest_empty": -0.87}, "HSE06-D3(BJ)": {"highest_filled": -5.74, "lowest_empty": -0.7}}, "dipole_e_Å": 0.59}, "binding": {"value": {"quantity": "adsorption energy of the whole precursor, which is negative where it binds", "eV": {"r²SCAN+rVV10": -1.09, "HSE06-D3(BJ)": -1.3, "optB88-vdW": -1.41, "rev-vdW-DF2": -0.97, "ωB97M-V": -1.24}, "agreement": "The slab's 5 methods with dispersion agree on the sign, and span 0.44 eV, or 40% of r²SCAN+rVV10's value."}, "held_by": "no bond or hydrogen bond, going by distances", "shortest_distances_Å": {"its H to the face's Al": 2.97}, "height_of_its_Hf_above_the_undisturbed_layer's_highest_heavy_atom_Å": 0.9, "bader_charge_of_the_bound_molecule_e": -0.01}, "reactions": [{"sort": "scission of its Hf–NMe₂ bond", "equation": "Hf(NMe₂)₄ → Hf(NMe₂)₃* + NMe₂*", "outcome": "DFT converged a saddle. On the way in between the inhibitors, the potential found no hump that lay above both its own top of the reaction and a level 1.1 eV under the gas.", "doubts": ["Some of these results are doubtful; see the notes after them."], "values": [{"quantity": "energy of the saddle, from the layer and the gas apart", "eV": {"r²SCAN+rVV10": 0.25, "HSE06-D3(BJ)": 0.17, "optB88-vdW": 0.14, "rev-vdW-DF2": 0.63, "ωB97M-V": -0.02}, "agreement": "The slab's 5 methods with dispersion lie on both sides of zero, and span 0.65 eV, or 260% of r²SCAN+rVV10's value."}, {"quantity": "barrier, from the bound precursor to the saddle", "eV": {"r²SCAN+rVV10": 1.35, "HSE06-D3(BJ)": 1.47, "optB88-vdW": 1.55, "rev-vdW-DF2": 1.6, "ωB97M-V": 1.22}, "agreement": "The slab's 5 methods with dispersion span 0.38 eV, or 28% of r²SCAN+rVV10's value."}, {"quantity": "reaction energy with all the products on the surface, from the layer and the gas apart", "eV": {"r²SCAN+rVV10": -0.73, "HSE06-D3(BJ)": -0.76, "optB88-vdW": -0.77, "rev-vdW-DF2": -0.28, "ωB97M-V": -1.0}, "agreement": "The slab's 5 methods with dispersion agree on the sign, and span 0.72 eV, or 99% of r²SCAN+rVV10's value."}], "states": [{"state": "the reaction's top", "energy_eV": 0.25, "lengths_Å": {"Hf122–O82": 2.13, "N133–Al88": 1.86, "Hf122–N133": 3.23, "O82–Al88": 1.77}, "height_of_its_Hf_above_the_undisturbed_layer's_highest_heavy_atom_Å": -1.1, "other_changes_among_the_surface's_own_bonds": "O71–Al88 parted", "bonded_neighbours_Å": {"O82": "Al73 1.77, Al88 1.77, Hf122 2.13", "Al88": "O82 1.77, O61 1.90, N133 1.86, N110 1.95, C134 2.39", "Hf122": "N124 2.02, N151 2.03, N142 2.08, O82 2.13, O85 2.47", "N133": "C132 1.44, C134 1.44, Al88 1.86"}, "bader_charges_e": {"O82": -1.63, "Al88": 2.56, "Hf122": 2.48, "N133": -1.45}, "gap_eV": {"r²SCAN+rVV10": 2.65, "HSE06-D3(BJ)": 3.47}, "dipole_e_Å": 0.06}, {"state": "the products on the surface", "energy_eV": -0.73, "lengths_Å": {"Hf122–O82": 2.18, "N133–Al88": 1.85, "Hf122–N133": 3.72, "O82–Al88": 1.78}, "height_of_its_Hf_above_the_undisturbed_layer's_highest_heavy_atom_Å": -1.0, "other_changes_among_the_surface's_own_bonds": "O71–Al88 parted", "bonded_neighbours_Å": {"O82": "Al73 1.78, Al88 1.78, Hf122 2.18", "Al88": "O82 1.78, O61 1.85, N133 1.85, N110 1.98", "Hf122": "N124 2.01, N151 2.04, N142 2.09, O82 2.18, O85 2.39, H137 2.33, C132 2.86", "N133": "C134 1.45, C132 1.46, Al88 1.85"}, "bader_charges_e": {"O82": -1.63, "Al88": 2.54, "Hf122": 2.47, "N133": -1.45}, "gap_eV": {"r²SCAN+rVV10": 2.74, "HSE06-D3(BJ)": 3.55}, "dipole_e_Å": 0.08}], "notes_on_the_results": {"doubts": ["Its saddle wasn't followed down to the reactants and the products."]}}, {"sort": "an attack at the N that anchors the inhibitor, with a ligand going to the face's Al", "equation": "[C₄H₁₂NSi]* + Hf(NMe₂)₄ → NMe₂* + [C₄H₁₂NSi]Hf(NMe₂)₃*", "outcome": "DFT converged a saddle. On the way in between the inhibitors, the potential found no hump that lay above both its own top of the reaction and a level 1.1 eV under the gas.", "doubts": ["Some of these results are doubtful; see the notes after them."], "values": [{"quantity": "energy of the saddle, from the layer and the gas apart", "eV": {"r²SCAN+rVV10": 0.02, "HSE06-D3(BJ)": -0.08, "optB88-vdW": -0.24, "rev-vdW-DF2": 0.18, "ωB97M-V": -0.15}, "agreement": "The slab's 5 methods with dispersion disagree on the sign, and span 0.42 eV."}, {"quantity": "barrier, from the bound precursor to the saddle", "eV": {"r²SCAN+rVV10": 1.12, "HSE06-D3(BJ)": 1.22, "optB88-vdW": 1.16, "rev-vdW-DF2": 1.15, "ωB97M-V": 1.1}, "agreement": "The slab's 5 methods with dispersion span 0.12 eV, or 11% of r²SCAN+rVV10's value."}, {"quantity": "reaction energy with all the products on the surface, from the layer and the gas apart", "eV": {"r²SCAN+rVV10": -0.98, "HSE06-D3(BJ)": -0.99, "optB88-vdW": -1.15, "rev-vdW-DF2": -0.66, "ωB97M-V": -1.32}, "agreement": "The slab's 5 methods with dispersion agree on the sign, and span 0.66 eV, or 67% of r²SCAN+rVV10's value."}], "states": [{"state": "the reaction's top", "energy_eV": 0.02, "lengths_Å": {"Hf122–N110": 4.3, "N124–Al88": 3.15, "Hf122–N124": 2.1, "N110–Al88": 2.24}, "height_of_its_Hf_above_the_undisturbed_layer's_highest_heavy_atom_Å": 0.9, "bonded_neighbours_Å": {"Al88": "O82 1.69, O61 1.79, O71 1.83, N110 2.24", "N110": "C111 1.47, C109 1.49, Si100 1.79, Al88 2.24", "Hf122": "N151 2.02, N133 2.02, N142 2.04, N124 2.10", "N124": "C125 1.46, C123 1.47, Hf122 2.10"}, "bader_charges_e": {"Al88": 2.54, "N110": -1.57, "Hf122": 2.4, "N124": -1.29}, "gap_eV": {"r²SCAN+rVV10": 3.41, "HSE06-D3(BJ)": 4.2}, "dipole_e_Å": 0.58}, {"state": "the products on the surface", "energy_eV": -0.98, "lengths_Å": {"Hf122–N110": 2.46, "N124–Al88": 1.83, "Hf122–N124": 3.04, "N110–Al88": 3.19}, "height_of_its_Hf_above_the_undisturbed_layer's_highest_heavy_atom_Å": -0.1, "bonded_neighbours_Å": {"Al88": "O61 1.77, O82 1.80, O71 1.80, N124 1.83", "N110": "C111 1.49, C109 1.49, Si100 1.80, Hf122 2.46", "Hf122": "N133 2.05, N151 2.05, N142 2.05, N110 2.46, O82 2.28", "N124": "C125 1.46, C123 1.47, Al88 1.83"}, "bader_charges_e": {"Al88": 2.56, "N110": -1.49, "Hf122": 2.47, "N124": -1.46}, "gap_eV": {"r²SCAN+rVV10": 2.82, "HSE06-D3(BJ)": 3.65}, "dipole_e_Å": -0.09}], "positions_Å": {"the reaction's top": "O61 0.69 5.59 14.92; O71 -1.63 6.83 16.11; O82 1.28 8.07 15.57; Al88 0.20 6.87 16.07; Si100 -2.06 7.63 17.50; C109 -0.01 9.44 17.61; N110 -0.35 8.02 17.91; C111 0.05 7.76 19.30; Hf122 2.56 5.25 19.46; C123 1.41 3.56 17.29; N124 1.00 4.66 18.18; C125 -0.31 4.29 18.70; H126 1.44 2.61 17.84; H127 0.72 3.46 16.45; H128 2.39 3.73 16.85; H129 -1.06 4.26 17.89; H130 -0.65 4.96 19.49; H131 -0.29 3.27 19.12; C132 4.70 4.03 17.97; N133 4.03 3.88 19.26; C134 4.59 2.81 20.04; H135 4.59 3.14 17.34; H136 4.28 4.87 17.40; H137 5.77 4.22 18.09; H138 4.08 2.73 21.00; H139 5.66 2.97 20.24; H140 4.51 1.84 19.53; C141 3.42 8.15 18.24; N142 3.39 7.10 19.24; C143 4.27 7.41 20.36; H144 2.68 7.96 17.46; H145 4.40 8.23 17.76; H146 3.20 9.13 18.68; H147 4.35 6.56 21.05; H148 5.28 7.66 20.02; H149 3.89 8.27 20.94; C150 1.65 6.06 22.41; N151 1.81 5.11 21.33; C152 1.32 3.79 21.68; H153 2.00 7.05 22.10; H154 0.60 6.16 22.71; H155 2.22 5.76 23.30; H156 1.47 3.09 20.85; H157 1.86 3.38 22.55; H158 0.25 3.80 21.92"}, "notes_on_the_results": {"doubts": ["Its saddle wasn't followed down to the reactants and the products."]}}], "rates": {"celsius": [150, 250, 350], "gas_pressure_Pa": 10, "log10_collisions_with_a_site_per_second": [4.1, 4.1, 4.0], "the_whole_molecule": {"vibrations": "estimated", "entropy_of_adsorption_J_per_mol_K_at_250_C_and_1_bar": -215, "desorption": {"log10_prefactor_per_second_at_250_C": 19.1, "arrhenius_activation_energy_eV_at_250_C": {"r²SCAN+rVV10": 0.98, "rev-vdW-DF2": 0.85, "optB88-vdW": 1.29, "HSE06-D3(BJ)": 1.19, "ωB97M-V": 1.13}, "log10_rate_constant_per_second": {"r²SCAN+rVV10": [7.4, 9.6, 11.1], "rev-vdW-DF2": [8.9, 10.9, 12.2], "optB88-vdW": [3.6, 6.6, 8.6], "HSE06-D3(BJ)": [4.9, 7.7, 9.5], "ωB97M-V": [5.6, 8.2, 9.9], "spread": [5.3, 4.3, 3.6]}}, "log10_share_of_sites_taken_if_it_did_not_react": {"r²SCAN+rVV10": [-3.2, -5.6, -7.1], "rev-vdW-DF2": [-4.8, -6.8, -8.1], "optB88-vdW": [-0.1, -2.5, -4.6], "HSE06-D3(BJ)": [-0.9, -3.6, -5.4], "ωB97M-V": [-1.5, -4.1, -5.9], "spread": [4.7, 4.3, 3.5]}}, "reactions": [{"equation": "Hf(NMe₂)₄ → Hf(NMe₂)₃* + NMe₂*", "note": "By r²SCAN+rVV10 at 150 °C its product mostly falls back, so its rate rests on the assumed further step, and would be higher if that is quicker.", "vibrations": "calculated and estimated", "over_its_transition_state_from_the_bound_molecule": {"log10_prefactor_per_second_at_250_C": 8.7, "log10_rate_constant_per_second": {"r²SCAN+rVV10": [-7.6, -4.4, -2.3], "rev-vdW-DF2": [-10.5, -6.9, -4.4], "optB88-vdW": [-9.9, -6.4, -3.9], "HSE06-D3(BJ)": [-9.0, -5.6, -3.3], "ωB97M-V": [-6.0, -3.2, -1.3], "spread": [4.5, 3.7, 3.1]}}, "log10_rate_per_site_per_second_if_it_were_the_only_reaction": {"r²SCAN+rVV10": [-11.9, -13.4, -14.4], "rev-vdW-DF2": [-17.2, -17.7, -18.1], "optB88-vdW": [-11.9, -13.0, -14.1], "HSE06-D3(BJ)": [-11.6, -13.1, -14.2], "ωB97M-V": [-8.7, -10.8, -12.2], "spread": [8.5, 6.9, 5.9]}}, {"equation": "[C₄H₁₂NSi]* + Hf(NMe₂)₄ → NMe₂* + [C₄H₁₂NSi]Hf(NMe₂)₃*, where the inhibitor's group is in square brackets", "note": "By r²SCAN+rVV10 at 150 °C its product mostly falls back, so its rate rests on the assumed further step, and would be higher if that is quicker.", "vibrations": "calculated and estimated", "over_its_transition_state_from_the_bound_molecule": {"log10_prefactor_per_second_at_250_C": 10.7, "arrhenius_activation_energy_eV_at_250_C": {"r²SCAN+rVV10": 1.14, "rev-vdW-DF2": 1.17, "optB88-vdW": 1.18, "HSE06-D3(BJ)": 1.24, "ωB97M-V": 1.11}, "log10_rate_constant_per_second": {"r²SCAN+rVV10": [-2.8, -0.2, 1.5], "rev-vdW-DF2": [-3.2, -0.5, 1.3], "optB88-vdW": [-3.3, -0.7, 1.2], "HSE06-D3(BJ)": [-4.0, -1.2, 0.7], "ωB97M-V": [-2.5, 0.0, 1.7], "spread": [1.5, 1.2, 1.0]}}, "log10_reverse_rate_constant_per_second": {"r²SCAN+rVV10": [2.6, 5.0, 6.7], "rev-vdW-DF2": [4.6, 6.6, 8.0], "optB88-vdW": [3.8, 6.0, 7.5], "HSE06-D3(BJ)": [3.7, 5.9, 7.4], "ωB97M-V": [0.6, 3.4, 5.3], "spread": [4.0, 3.2, 2.7]}, "log10_rate_of_first_reaching_its_product_per_site_per_second": {"r²SCAN+rVV10": [-6.1, -5.8, -5.6], "rev-vdW-DF2": [-7.9, -7.3, -6.8], "optB88-vdW": [-3.5, -3.2, -3.4], "HSE06-D3(BJ)": [-4.8, -4.7, -4.7], "ωB97M-V": [-4.0, -4.1, -4.2], "spread": [4.4, 4.1, 3.4]}, "log10_rate_per_site_per_second_if_it_were_the_only_reaction": {"r²SCAN+rVV10": [-8.7, -10.8, -12.2], "rev-vdW-DF2": [-12.5, -13.9, -14.8], "optB88-vdW": [-7.3, -9.2, -10.8], "HSE06-D3(BJ)": [-8.6, -10.7, -12.1], "ωB97M-V": [-4.7, -7.5, -9.4], "spread": [7.8, 6.4, 5.4]}}]}}, "run_times": ["annealing of the layer with the learned potential PET-MAD and D3(BJ) (121 atoms): 426 s on 16 vCPUs (AMD EPYC).", "search for the precursor's poses on the layer with the learned potential PET-MAD and D3(BJ) (158 atoms): 821 s on 16 vCPUs (Intel Xeon).", "search for the precursor's reaction in the layer with the learned potential PET-MAD and D3(BJ), 2 runs (158 atoms): 2,642 to 3,815 s each on 16 vCPUs (Intel Xeon).", "r²SCAN+rVV10 relaxation of a molecule in the DFT code, with the learned potential PET-MAD choosing the steps (37 atoms): 101 s on 16 vCPUs (AMD EPYC).", "r²SCAN+rVV10 single point of a molecule in the DFT code, with a search for lower electronic states (37 atoms): 54 s on 16 vCPUs (AMD EPYC).", "r²SCAN+rVV10 relaxation, with the learned potential PET-MAD choosing the steps, 9 runs (121 to 158 atoms): 18 to 116 s each on 16 vCPUs (AMD EPYC).", "anneals by molecular dynamics, and relaxations with a learned potential, and not DFT, 5 runs (158 atoms): 116 to 148 s each on one shared H100.", "r²SCAN+rVV10 single point, with a search for lower electronic states, 6 runs (121 to 158 atoms): 41 to 299 s each on 16 vCPUs (AMD EPYC, Intel Xeon).", "r²SCAN+rVV10 search for a saddle in the DFT code, with the learned potential PET-MAD choosing the steps, 3 runs (158 atoms): 163 to 858 s each on 16 vCPUs (AMD EPYC, Intel Xeon).", "rev-vdW-DF2 single point, with a search for lower electronic states (121 atoms): 101 s on 16 vCPUs (Intel Xeon).", "optB88-vdW single point, with a search for lower electronic states (121 atoms): 42 s on 16 vCPUs (AMD EPYC).", "HSE06-D3(BJ) single point, with a search for lower electronic states (121 atoms): 241 s on 16 vCPUs (Intel Xeon).", "ωB97M-V single point, with a search for lower electronic states (121 atoms): 657 s on 16 vCPUs (Intel Xeon).", "rev-vdW-DF2 single point of a molecule in the DFT code, with a search for lower electronic states (37 atoms): 31 s on 16 vCPUs (AMD EPYC).", "optB88-vdW single point of a molecule in the DFT code, with a search for lower electronic states (37 atoms): 23 s on 16 vCPUs (AMD EPYC).", "HSE06-D3(BJ) single point of a molecule in the DFT code, with a search for lower electronic states (37 atoms): 22 s on one H200.", "ωB97M-V single point of a molecule in the DFT code, with a search for lower electronic states (37 atoms): 55 s on one H200.", "rev-vdW-DF2 single points on 5 structures in the DFT code, with a search for lower electronic states (158 atoms): 1,018 s on 16 vCPUs (Intel Xeon).", "optB88-vdW single points on 5 structures in the DFT code, with a search for lower electronic states (158 atoms): 383 s on 16 vCPUs (Intel Xeon).", "HSE06-D3(BJ) single points on 5 structures in the DFT code, with a search for lower electronic states (158 atoms): 5,018 s on 16 vCPUs (Intel Xeon).", "ωB97M-V single points on 5 structures in the DFT code, with a search for lower electronic states (158 atoms): 10,196 s on 16 vCPUs (Intel Xeon).", "r²SCAN+rVV10 force constants by finite differences in the DFT code, 9 runs (37 to 158 atoms): 517 to 2,820 s each on 16 vCPUs (AMD EPYC, Intel Xeon)."]}